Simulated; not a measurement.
{"series": "Responses to fields and strains: Al0.67Sc0.33N with 6 X on cation sites, in a cell of 48 formula units, stress-free", "what_changes": "the element X", "about": "These values are gathered from the members' own records, and the series may have further members that aren't given here. A pair of members is compared in the methods that have both. The methods disagree on it if two put it in opposite orders, each by more than any stated margin, and it's otherwise too close to tell if one is within that margin. Signs are counted likewise. A percentage is null where the mean size is within the margin. Agreement between methods doesn't show that they're right.", "quantities": [{"quantity": "the wurtzite phase's static permittivity along c", "methods_and_checks": ["DFT, for one domain at 0 K, from structures that the learned potential PET-MAD proposed. Each functional has its own relaxations. Against measurements, the static permittivity of stress-free cells in r²SCAN+rVV10 had errors of −35 to +15% (9 values) in AlN and its alloys."], "members": [{"member": "B", "r²SCAN+rVV10": 16.5, "r²SCAN": 16.46, "PBEsol": 18.17, "LDA": 17.91, "HSE06": 16.21}, {"member": "Y", "r²SCAN+rVV10": 15.14, "r²SCAN": 15.06, "PBEsol": 16.39, "LDA": 16.23, "HSE06": 14.96}, {"member": "La", "r²SCAN+rVV10": 15.83, "r²SCAN": 15.89, "PBEsol": 16.94, "LDA": 16.67, "HSE06": 15.46}, {"member": "Lu", "r²SCAN+rVV10": 14.87, "r²SCAN": 14.71, "PBEsol": 16.21, "LDA": 16.28, "HSE06": 14.64}, {"member": "Gd", "r²SCAN+rVV10": 14.91, "r²SCAN": 14.9, "PBEsol": 16.03, "LDA": 15.82, "HSE06": 14.69}, {"member": "In", "r²SCAN+rVV10": 13.25, "r²SCAN": 13.23, "PBEsol": 14.1, "LDA": 13.89, "HSE06": 12.95}], "agreement": {"margin": 0.05, "all methods": {"on_each_member's_sign": {"agree": 6, "disagree": 0}, "on_each_pair's_order": {"agree": 13, "disagree": 1, "too_close_to_tell": 1}}, "r²SCAN against r²SCAN+rVV10": {"on_each_member's_sign": {"agree": 6, "disagree": 0}, "on_each_pair's_order": {"agree": 14, "disagree": 0, "too_close_to_tell": 1}, "mean_difference": -0.0417, "mean_absolute_difference_as_percent_of_the_mean_size": 0.4, "mean_absolute_difference_in_changes_between_members_as_percent_of_their_mean_size": 6.9}, "PBEsol against r²SCAN+rVV10": {"on_each_member's_sign": {"agree": 6, "disagree": 0}, "on_each_pair's_order": {"agree": 14, "disagree": 0, "too_close_to_tell": 1}, "mean_difference": 1.22, "mean_absolute_difference_as_percent_of_the_mean_size": 8.1, "mean_absolute_difference_in_changes_between_members_as_percent_of_their_mean_size": 25.4}, "LDA against r²SCAN+rVV10": {"on_each_member's_sign": {"agree": 6, "disagree": 0}, "on_each_pair's_order": {"agree": 13, "disagree": 0, "too_close_to_tell": 2}, "mean_difference": 1.05, "mean_absolute_difference_as_percent_of_the_mean_size": 7.0, "mean_absolute_difference_in_changes_between_members_as_percent_of_their_mean_size": 29.6}, "HSE06 against r²SCAN+rVV10": {"on_each_member's_sign": {"agree": 6, "disagree": 0}, "on_each_pair's_order": {"agree": 14, "disagree": 0, "too_close_to_tell": 1}, "mean_difference": -0.265, "mean_absolute_difference_as_percent_of_the_mean_size": 1.8, "mean_absolute_difference_in_changes_between_members_as_percent_of_their_mean_size": 6.5}}}, {"quantity": "the wurtzite phase's e33, in C/m²", "methods_and_checks": ["DFT, for one domain at 0 K, from structures that the learned potential PET-MAD proposed. Each functional has its own relaxations. Against measurements, the constants e of stress-free cells in r²SCAN+rVV10 had errors of −13 to +24% (14 values) in AlN and its alloys."], "members": [{"member": "B", "r²SCAN+rVV10": 2.37, "r²SCAN": 2.22, "PBEsol": 2.58, "LDA": 2.86, "HSE06": 2.32}, {"member": "Y", "r²SCAN+rVV10": 2.82, "r²SCAN": 2.7, "PBEsol": 3.03, "LDA": 3.19, "HSE06": 2.83}, {"member": "La", "r²SCAN+rVV10": 2.2, "r²SCAN": 2.11, "PBEsol": 2.35, "LDA": 2.46, "HSE06": 2.19}, {"member": "Lu", "r²SCAN+rVV10": 2.98, "r²SCAN": 2.84, "PBEsol": 3.22, "LDA": 3.45, "HSE06": 2.95}, {"member": "Gd", "r²SCAN+rVV10": 2.62, "r²SCAN": 2.52, "PBEsol": 2.8, "LDA": 2.94, "HSE06": 2.61}, {"member": "In", "r²SCAN+rVV10": 2.35, "r²SCAN": 2.24, "PBEsol": 2.41, "LDA": 2.56, "HSE06": 2.31}], "agreement": {"margin": 0.015, "all methods": {"on_each_member's_sign": {"agree": 6, "disagree": 0}, "on_each_pair's_order": {"agree": 14, "disagree": 1}}, "r²SCAN against r²SCAN+rVV10": {"on_each_member's_sign": {"agree": 6, "disagree": 0}, "on_each_pair's_order": {"agree": 14, "disagree": 1}, "mean_difference": -0.118, "mean_absolute_difference_as_percent_of_the_mean_size": 4.6, "mean_absolute_difference_in_changes_between_members_as_percent_of_their_mean_size": 7.7}, "PBEsol against r²SCAN+rVV10": {"on_each_member's_sign": {"agree": 6, "disagree": 0}, "on_each_pair's_order": {"agree": 15, "disagree": 0}, "mean_difference": 0.175, "mean_absolute_difference_as_percent_of_the_mean_size": 6.8, "mean_absolute_difference_in_changes_between_members_as_percent_of_their_mean_size": 20.0}, "LDA against r²SCAN+rVV10": {"on_each_member's_sign": {"agree": 6, "disagree": 0}, "on_each_pair's_order": {"agree": 15, "disagree": 0}, "mean_difference": 0.353, "mean_absolute_difference_as_percent_of_the_mean_size": 13.8, "mean_absolute_difference_in_changes_between_members_as_percent_of_their_mean_size": 37.4}, "HSE06 against r²SCAN+rVV10": {"on_each_member's_sign": {"agree": 6, "disagree": 0}, "on_each_pair's_order": {"agree": 14, "disagree": 0, "too_close_to_tell": 1}, "mean_difference": -0.0217, "mean_absolute_difference_as_percent_of_the_mean_size": 1.0, "mean_absolute_difference_in_changes_between_members_as_percent_of_their_mean_size": 7.4}}}, {"quantity": "the wurtzite phase's d33 with its plane clamped, in pm/V", "methods_and_checks": ["DFT, for one domain at 0 K, from structures that the learned potential PET-MAD proposed. Each functional has its own relaxations. Against measurements, the constants d of stress-free cells in r²SCAN+rVV10 had errors of −22 to +28% (9 values) in AlN and its alloys."], "members": [{"member": "B", "r²SCAN+rVV10": 13.02, "r²SCAN": 11.97, "PBEsol": 16.34, "LDA": 17.79, "HSE06": 12.89}, {"member": "Y", "r²SCAN+rVV10": 15.47, "r²SCAN": 14.67, "PBEsol": 18.82, "LDA": 19.22, "HSE06": 15.74}, {"member": "La", "r²SCAN+rVV10": 10.69, "r²SCAN": 10.22, "PBEsol": 12.57, "LDA": 12.72, "HSE06": 10.64}, {"member": "Lu", "r²SCAN+rVV10": 17.33, "r²SCAN": 16.19, "PBEsol": 21.52, "LDA": 22.72, "HSE06": 17.13}, {"member": "Gd", "r²SCAN+rVV10": 13.64, "r²SCAN": 13.04, "PBEsol": 16.35, "LDA": 16.6, "HSE06": 13.72}, {"member": "In", "r²SCAN+rVV10": 11.32, "r²SCAN": 10.64, "PBEsol": 12.61, "LDA": 13.15, "HSE06": 10.99}], "agreement": {"margin": 0.05, "all methods": {"on_each_member's_sign": {"agree": 6, "disagree": 0}, "on_each_pair's_order": {"agree": 13, "disagree": 1, "too_close_to_tell": 1}}, "r²SCAN against r²SCAN+rVV10": {"on_each_member's_sign": {"agree": 6, "disagree": 0}, "on_each_pair's_order": {"agree": 15, "disagree": 0}, "mean_difference": -0.79, "mean_absolute_difference_as_percent_of_the_mean_size": 5.8, "mean_absolute_difference_in_changes_between_members_as_percent_of_their_mean_size": 10.4}, "PBEsol against r²SCAN+rVV10": {"on_each_member's_sign": {"agree": 6, "disagree": 0}, "on_each_pair's_order": {"agree": 13, "disagree": 0, "too_close_to_tell": 2}, "mean_difference": 2.79, "mean_absolute_difference_as_percent_of_the_mean_size": 20.5, "mean_absolute_difference_in_changes_between_members_as_percent_of_their_mean_size": 42.2}, "LDA against r²SCAN+rVV10": {"on_each_member's_sign": {"agree": 6, "disagree": 0}, "on_each_pair's_order": {"agree": 14, "disagree": 1}, "mean_difference": 3.46, "mean_absolute_difference_as_percent_of_the_mean_size": 25.4, "mean_absolute_difference_in_changes_between_members_as_percent_of_their_mean_size": 57.9}, "HSE06 against r²SCAN+rVV10": {"on_each_member's_sign": {"agree": 6, "disagree": 0}, "on_each_pair's_order": {"agree": 15, "disagree": 0}, "mean_difference": -0.06, "mean_absolute_difference_as_percent_of_the_mean_size": 1.3, "mean_absolute_difference_in_changes_between_members_as_percent_of_their_mean_size": 8.5}}}, {"quantity": "the wurtzite phase's thickness coupling kt², in %", "methods_and_checks": ["DFT, for one domain at 0 K, from structures that the learned potential PET-MAD proposed. Each functional has its own relaxations. Against measurements, the coupling of stress-free cells in r²SCAN+rVV10 had errors of −4 to +94% (7 values) in AlN and its alloys."], "members": [{"member": "B", "r²SCAN+rVV10": 17.5, "r²SCAN": 15.4, "PBEsol": 20.8, "LDA": 24.3, "HSE06": 17.3}, {"member": "Y", "r²SCAN+rVV10": 24.6, "r²SCAN": 22.9, "PBEsol": 28.2, "LDA": 29.9, "HSE06": 25.2}, {"member": "La", "r²SCAN+rVV10": 14.4, "r²SCAN": 13.3, "PBEsol": 16.5, "LDA": 17.5, "HSE06": 14.6}, {"member": "Lu", "r²SCAN+rVV10": 28.2, "r²SCAN": 26.1, "PBEsol": 32.6, "LDA": 35.2, "HSE06": 28.0}, {"member": "Gd", "r²SCAN+rVV10": 21.3, "r²SCAN": 19.9, "PBEsol": 24.4, "LDA": 25.8, "HSE06": 21.6}, {"member": "In", "r²SCAN+rVV10": 18.5, "r²SCAN": 16.9, "PBEsol": 19.6, "LDA": 21.5, "HSE06": 18.1}], "agreement": {"margin": 0.15, "all methods": {"on_each_member's_sign": {"agree": 6, "disagree": 0}, "on_each_pair's_order": {"agree": 14, "disagree": 1}}, "r²SCAN against r²SCAN+rVV10": {"on_each_member's_sign": {"agree": 6, "disagree": 0}, "on_each_pair's_order": {"agree": 15, "disagree": 0}, "mean_difference": -1.67, "mean_absolute_difference_as_percent_of_the_mean_size": 8.0, "mean_absolute_difference_in_changes_between_members_as_percent_of_their_mean_size": 7.7}, "PBEsol against r²SCAN+rVV10": {"on_each_member's_sign": {"agree": 6, "disagree": 0}, "on_each_pair's_order": {"agree": 14, "disagree": 1}, "mean_difference": 2.93, "mean_absolute_difference_as_percent_of_the_mean_size": 14.1, "mean_absolute_difference_in_changes_between_members_as_percent_of_their_mean_size": 22.8}, "LDA against r²SCAN+rVV10": {"on_each_member's_sign": {"agree": 6, "disagree": 0}, "on_each_pair's_order": {"agree": 14, "disagree": 1}, "mean_difference": 4.95, "mean_absolute_difference_as_percent_of_the_mean_size": 23.9, "mean_absolute_difference_in_changes_between_members_as_percent_of_their_mean_size": 34.3}, "HSE06 against r²SCAN+rVV10": {"on_each_member's_sign": {"agree": 6, "disagree": 0}, "on_each_pair's_order": {"agree": 15, "disagree": 0}, "mean_difference": 0.05, "mean_absolute_difference_as_percent_of_the_mean_size": 1.5, "mean_absolute_difference_in_changes_between_members_as_percent_of_their_mean_size": 7.4}}}, {"quantity": "the wurtzite phase's C33, in GPa", "methods_and_checks": ["DFT, for one domain at 0 K, from structures that the learned potential PET-MAD proposed. Each functional has its own relaxations. Against measurements, the stiffness of stress-free cells in r²SCAN+rVV10 had errors of −16 to +14% (19 values) in AlN and its alloys."], "members": [{"member": "B", "r²SCAN+rVV10": 182.0, "r²SCAN": 185.0, "PBEsol": 158.0, "LDA": 161.0, "HSE06": 180.0}, {"member": "Y", "r²SCAN+rVV10": 182.0, "r²SCAN": 184.0, "PBEsol": 161.0, "LDA": 166.0, "HSE06": 180.0}, {"member": "La", "r²SCAN+rVV10": 206.0, "r²SCAN": 207.0, "PBEsol": 187.0, "LDA": 193.0, "HSE06": 206.0}, {"member": "Lu", "r²SCAN+rVV10": 172.0, "r²SCAN": 175.0, "PBEsol": 150.0, "LDA": 152.0, "HSE06": 172.0}, {"member": "Gd", "r²SCAN+rVV10": 192.0, "r²SCAN": 193.0, "PBEsol": 171.0, "LDA": 177.0, "HSE06": 190.0}, {"member": "In", "r²SCAN+rVV10": 208.0, "r²SCAN": 211.0, "PBEsol": 191.0, "LDA": 195.0, "HSE06": 210.0}], "agreement": {"margin": 1.5, "all methods": {"on_each_member's_sign": {"agree": 6, "disagree": 0}, "on_each_pair's_order": {"agree": 14, "disagree": 0, "too_close_to_tell": 1}}, "r²SCAN against r²SCAN+rVV10": {"on_each_member's_sign": {"agree": 6, "disagree": 0}, "on_each_pair's_order": {"agree": 14, "disagree": 0, "too_close_to_tell": 1}, "mean_difference": 2.17, "mean_absolute_difference_as_percent_of_the_mean_size": 1.1, "mean_absolute_difference_in_changes_between_members_as_percent_of_their_mean_size": 6.5}, "PBEsol against r²SCAN+rVV10": {"on_each_member's_sign": {"agree": 6, "disagree": 0}, "on_each_pair's_order": {"agree": 14, "disagree": 0, "too_close_to_tell": 1}, "mean_difference": -20.7, "mean_absolute_difference_as_percent_of_the_mean_size": 10.9, "mean_absolute_difference_in_changes_between_members_as_percent_of_their_mean_size": 16.8}, "LDA against r²SCAN+rVV10": {"on_each_member's_sign": {"agree": 6, "disagree": 0}, "on_each_pair's_order": {"agree": 14, "disagree": 0, "too_close_to_tell": 1}, "mean_difference": -16.3, "mean_absolute_difference_as_percent_of_the_mean_size": 8.6, "mean_absolute_difference_in_changes_between_members_as_percent_of_their_mean_size": 23.7}, "HSE06 against r²SCAN+rVV10": {"on_each_member's_sign": {"agree": 6, "disagree": 0}, "on_each_pair's_order": {"agree": 14, "disagree": 0, "too_close_to_tell": 1}, "mean_difference": -0.667, "mean_absolute_difference_as_percent_of_the_mean_size": 0.7, "mean_absolute_difference_in_changes_between_members_as_percent_of_their_mean_size": 10.7}}}]}